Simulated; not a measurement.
{"formula": "B4C", "space_group": "Cm", "property": "the elastic constants, and the bulk, shear and Young's moduli", "method": {"name": "small strains, starting from the crystal as relaxed in vdW-DF3-opt2", "program": "VASP 6.6.1", "run_in": "vdW-DF3-opt2", "as_run": ["VASP strained the relaxed crystal, in vdW-DF3-opt2."], "by_quantity": ["elastic constant C₁₁, elastic constant C₁₂, elastic constant C₁₃, elastic constant C₃₃, elastic constant C₄₄, elastic constant C₆₆: vdW-DF3-opt2; in the model cell's axes, which needn't be the real crystal's"], "in_general": "The cell is strained slightly along each independent direction, its atoms are relaxed, and the elastic constants are read from the stresses, in the ground state's own method and magnetic order. The moduli are Hill's means for a dense polycrystal at 0 K. They say how a perfect crystal gives at first, and nothing of when it yields or breaks. Our DFT code, VASP or ABINIT gives the forces and stresses, and our own scripts fit the constants to them. Outside our DFT code they also relax the atoms, and they correct VASP's stress for its cutoff.", "caveats": ["Real boron carbide has mostly B₁₁C icosahedra and C–B–C chains, and is rhombohedral because the C takes different places in different icosahedra. In this ordered monoclinic model it always takes the same."]}, "notes": ["VASP strained the relaxed crystal, in vdW-DF3-opt2."], "structure": {"cell": {"a": 8.754, "b": 5.593, "c": 5.04, "beta": 118.77}, "sites": [["B", "2a", 0, 0, 0], ["B", "2a", 0.1849, 0, 0.6575], ["B", "2a", 0.3829, 0, 0.6314], ["B", "2a", 0.6938, 0, 0.8085], ["B", "4b", 0.0244, 0.1626, 0.3245], ["B", "4b", 0.1324, 0.2569, 0.1187], ["B", "4b", 0.2507, 0.2544, 0.5142], ["B", "4b", 0.3566, 0.1611, 0.3038], ["C", "2a", 0.1964, 0, 0.9943], ["C", "2a", 0.5721, 0, 0.9233], ["C", "2a", 0.818, 0, 0.7009]], "relaxed_in": "vdW-DF3-opt2", "starting_structure": "a calculated one from the Materials Project"}, "values": {"bulk_modulus_in_GPa": 241, "shear_modulus_in_GPa": 199, "Young's_modulus_in_GPa": 468}, "notes_on_the_results": {"notes": ["Elastic constants in GPa (atoms relaxed under strains of about 1%, x along a and y in the plane of a and b): C₁₁ = 499, C₁₂ = 102, C₁₃ = 96.4, C₂₂ = 543, C₂₃ = 92.8, C₃₃ = 553, C₄₄ = 202, C₅₅ = 192, C₆₆ = 185, C₁₅ = −33.1, C₂₅ = 50.2, C₃₅ = 34.8, C₄₆ = 34.3.", "A polycrystal, by Hill's mean: bulk modulus 241 GPa, shear modulus 199 GPa, Young's modulus 468 GPa, Poisson's ratio 0.18."]}, "run_times": {"this_calculation": ["The learned potential PET-OMat, finite-difference Hessian to precondition DFT's relaxation, 9 runs (15 atoms): 10 to 13 s each on 4 vCPUs, summing to 1.7 min.", "VASP, vdW-DF3-opt2 relaxation in a fixed cell for the elastic constants, 9 runs (15 atoms, 180 k-points): from 71 s (3 steps) to 3.0 min (4 steps) on 32 vCPUs, summing to 17 min.", "Together these used 9.1 vCPU-hours."]}}